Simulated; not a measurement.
{"material": "amorphous Ta₀.₇Lu₀.₃O₂.₂ on SiGe", "family": "amorphous insulators on silicon, germanium and other cubic channels", "design": {"channel": "SiGe", "host": "Ta", "guest": "Lu", "share": 0.3, "nitrogen": 0}, "what": "one periodic stack of amorphous Ta₀.₇Lu₀.₃O₂.₂ and SiGe(001), with two interfaces", "formula": "Lu11Ta25Ge44O95Si44", "method": "A stack is periodic, with two abrupt interfaces on SiGe(001), and has no native oxide, interlayer, hydrogen or fixed charge. The insulator has just enough extra anions to take the electrons of the faces' cut bonds. The channel is an unstrained, ordered cell of eight atoms, and not a random alloy. The insulator was melted and quenched between the faces by the learned potential PET-MAD, with every mass set to 25 u, under restraints that keep the channel whole, its back bonds free of anions, the anions apart and the film unpolarised. Then r²SCAN relaxed it for up to about eight steps at one k-point, with the channel's inner planes held, and lined up the two sides by the potentials at their atoms. The insulator's edges are medians over 5 cells of the glass alone, which PET-MAD quenched and r²SCAN relaxed. They are from PBE0 with 1/ε∞ of exact exchange, in one snapshot of PET-MAD's zero-point and 300 K vibrations. The channel's edges are HSE06's at r²SCAN's lattice, with the valence edge raised as spin–orbit coupling raises r²SCAN's. The code is our DFT code, but for the channel's lattice and spin–orbit shift and the glass's ε∞, which are VASP's.", "check_against_measurements": {"summary": "This method failed its check, against internal photoemission from one group on 12 channels and photoemission from seven groups on silicon. Between channels, a change in the insulator's conduction edge over the channel's valence edge was 0.68 eV off (root mean square), where 0.5 was allowed and predicting no change gives 0.70. A change of insulator was 0.69 eV off for electrons, against 0.64, and 0.87 for holes, against 0.92. Without silica, both were about twice as far off as predicting no change. Against internal photoemission, the conduction edges of insulators other than silica lay 0.5 eV too low on silicon, on average, and 0.5 eV too high on germanium. Barriers for holes were 0.7 eV too high on average, and Al₂O₃'s and HfO₂'s on silicon 0.9 to 2.3 eV too high. Nine of the alloy channels weren't compared, SiGe among them. The channel's gap, which the barrier for electrons subtracts, is unchecked, as are the density, the permittivity and the bonds.", "properties": {}}, "caveats": ["The potential feels no long-range field, and it sets where the ions near the interface end up, and so the interface's dipole. Melting eight pairs again in r²SCAN moved their mean barriers by up to 0.7 eV, and the standard errors leave that out.", "A stack has a gap if r²SCAN gives it over 0.3 eV at its one k-point. The others are averaged in, and the mean is unsound if they are the majority.", "By our own rule, a cell is partly crystallised if its cations' strongest Bragg peak is over half a perfect crystal's. Glassy ones have 0.15 to 0.4 of it, and some lie between.", "The hybrid's gaps of these glasses can miss those of real films by about 2 eV either way. Silica's is 9.9 eV against a measured 8.9 (Afanas'ev and Stesmans, 2000)."], "this_stack": {"electron_barrier_ev": 0.906, "hole_barrier_ev": 3.811, "r2scan_gap_at_one_k_point_ev": 1.044}, "mean_of_all_stacks": {"electron_barrier_ev": 1.178, "hole_barrier_ev": 3.538, "percent_with_a_gap": 100.0}, "partly_crystallised": false, "strongest_bragg_peak_of_the_cations": 0.206, "mean_atom_of_the_channel_faces": {"bonds_to_insulator_anions": 2.125, "bonds_to_insulator_cations": 0.0, "bonds_along_the_face": 0.0, "share_with_under_four_bonds": 0.0}, "largest_force_left_ev_angstrom": 0.125, "quench_ps": 14.4, "structure_from_learned_potential": {"lattice_angstrom": [[11.106, 0.0, 0.0], [0.0, 11.106, 0.0], [0.0, 0.0, 31.307]], "sites_fractional": [["Si", 0.0258, 0.0195, 0.4476], ["Ge", 0.234, 0.2241, 0.4334], ["Si", 0.9641, 0.4741, 0.4409], ["Ge", 0.2666, 0.7597, 0.4485], ["Si", 0.4612, 0.985, 0.4443], ["Ge", 0.7523, 0.2706, 0.4397], ["Si", 0.532, 0.5115, 0.4435], ["Ge", 0.7362, 0.7278, 0.4436], ["Si", 0.1146, 0.3763, 0.3994], ["Ge", 0.3734, 0.1102, 0.3912], ["Si", 0.119, 0.8703, 0.4028], ["Ge", 0.3827, 0.6212, 0.4031], ["Si", 0.6195, 0.3787, 0.3936], ["Ge", 0.8793, 0.1198, 0.4026], ["Si", 0.615, 0.8791, 0.4045], ["Ge", 0.875, 0.6211, 0.396], ["Si", 0.9981, 0.2471, 0.3554], ["Ge", 0.2366, 0.9886, 0.3527], ["Si", 0.003, 0.7492, 0.3558], ["Ge", 0.2472, 0.5023, 0.3573], ["Si", 0.4997, 0.2463, 0.3533], ["Ge", 0.7446, 0.9991, 0.3581], ["Si", 0.5029, 0.7493, 0.3571], ["Ge", 0.7459, 0.5007, 0.3516], ["Si", 0.1223, 0.125, 0.3104], ["Ge", 0.3778, 0.375, 0.3104], ["Si", 0.1223, 0.625, 0.3104], ["Ge", 0.3778, 0.875, 0.3104], ["Si", 0.6223, 0.125, 0.3104], ["Ge", 0.8778, 0.375, 0.3104], ["Si", 0.6223, 0.625, 0.3104], ["Ge", 0.8778, 0.875, 0.3104], ["Si", 0.0027, 0.0, 0.2661], ["Ge", 0.2472, 0.25, 0.2661], ["Si", 0.0027, 0.5, 0.2661], ["Ge", 0.2472, 0.75, 0.2661], ["Si", 0.5027, 0.0, 0.2661], ["Ge", 0.7472, 0.25, 0.2661], ["Si", 0.5027, 0.5, 0.2661], ["Ge", 0.7472, 0.75, 0.2661], ["Si", 0.1223, 0.375, 0.2217], ["Ge", 0.3778, 0.125, 0.2217], ["Si", 0.1223, 0.875, 0.2217], ["Ge", 0.3778, 0.625, 0.2217], ["Si", 0.6223, 0.375, 0.2217], ["Ge", 0.8778, 0.125, 0.2217], ["Si", 0.6223, 0.875, 0.2217], ["Ge", 0.8778, 0.625, 0.2217], ["Si", 0.0027, 0.25, 0.1774], ["Ge", 0.2472, 0.0, 0.1774], ["Si", 0.0027, 0.75, 0.1774], ["Ge", 0.2472, 0.5, 0.1774], ["Si", 0.5027, 0.25, 0.1774], ["Ge", 0.7472, 0.0, 0.1774], ["Si", 0.5027, 0.75, 0.1774], ["Ge", 0.7472, 0.5, 0.1774], ["Si", 0.1223, 0.125, 0.133], ["Ge", 0.3778, 0.375, 0.133], ["Si", 0.1223, 0.625, 0.133], ["Ge", 0.3778, 0.875, 0.133], ["Si", 0.6223, 0.125, 0.133], ["Ge", 0.8778, 0.375, 0.133], ["Si", 0.6223, 0.625, 0.133], ["Ge", 0.8778, 0.875, 0.133], ["Si", 0.0061, 0.9977, 0.0868], ["Ge", 0.2537, 0.2432, 0.0878], ["Si", 0.0004, 0.5068, 0.0895], ["Ge", 0.2478, 0.7489, 0.0885], ["Si", 0.4995, 0.0064, 0.0887], ["Ge", 0.7443, 0.2511, 0.088], ["Si", 0.4989, 0.4997, 0.0865], ["Ge", 0.7471, 0.7566, 0.0881], ["Si", 0.1257, 0.3808, 0.0496], ["Ge", 0.4057, 0.1466, 0.0407], ["Si", 0.1389, 0.8797, 0.0419], ["Ge", 0.3846, 0.6385, 0.0416], ["Si", 0.6181, 0.3718, 0.0415], ["Ge", 0.8761, 0.1242, 0.0451], ["Si", 0.615, 0.8788, 0.0448], ["Ge", 0.8909, 0.6427, 0.0441], ["Si", 0.995, 0.267, 0.009], ["Ge", 0.3058, 0.9794, 0.0001], ["Si", 0.0333, 0.7464, 0.9968], ["Ge", 0.2343, 0.5206, 0.0032], ["Si", 0.5773, 0.2564, 0.9773], ["Ge", 0.7261, 0.0152, 0.9998], ["Si", 0.513, 0.7569, 0.9939], ["Ge", 0.7255, 0.5422, 0.0089], ["O", 0.9403, 0.2739, 0.5932], ["O", 0.3514, 0.4709, 0.6605], ["Lu", 0.6316, 0.6735, 0.7624], ["Ta", 0.1849, 0.8291, 0.8512], ["O", 0.3261, 0.2683, 0.476], ["O", 0.7214, 0.726, 0.7005], ["Ta", 0.793, 0.1967, 0.5983], ["O", 0.9081, 0.5269, 0.719], ["O", 0.6131, 0.6526, 0.0097], ["O", 0.5339, 0.9888, 0.9033], ["O", 0.5024, 0.29, 0.7348], ["O", 0.5129, 0.487, 0.5923], ["Lu", 0.9221, 0.6713, 0.8251], ["Ta", 0.1295, 0.1193, 0.9238], ["O", 0.4513, 0.5034, 0.868], ["O", 0.0832, 0.6864, 0.875], ["O", 0.2534, 0.6805, 0.611], ["O", 0.2288, 0.6986, 0.4979], ["Ta", 0.3203, 0.6323, 0.6621], ["O", 0.3023, 0.4154, 0.7946], ["Ta", 0.8858, 0.8862, 0.9103], ["O", 0.4603, 0.7214, 0.668], ["O", 0.0803, 0.5613, 0.7802], ["O", 0.5454, 0.8413, 0.7588], ["Ta", 0.4379, 0.8435, 0.9035], ["O", 0.9051, 0.3613, 0.9859], ["Ta", 0.3078, 0.091, 0.8299], ["O", 0.6286, 0.6138, 0.4578], ["O", 0.9853, 0.14, 0.6804], ["O", 0.0688, 0.4598, 0.6571], ["O", 0.9942, 0.511, 0.5688], ["O", 0.2656, 0.0011, 0.6256], ["Lu", 0.1701, 0.6287, 0.5548], ["Ta", 0.1274, 0.5623, 0.9126], ["O", 0.1283, 0.1207, 0.4564], ["O", 0.798, 0.0787, 0.5589], ["O", 0.4932, 0.082, 0.4806], ["O", 0.261, 0.7031, 0.8208], ["O", 0.9727, 0.9676, 0.4909], ["Ta", 0.8992, 0.6181, 0.5282], ["O", 0.4572, 0.2893, 0.9522], ["O", 0.9792, 0.0462, 0.9081], ["Ta", 0.4243, 0.0414, 0.6427], ["O", 0.9393, 0.2458, 0.8121], ["O", 0.6842, 0.2219, 0.858], ["O", 0.3702, 0.8818, 0.4609], ["O", 0.4729, 0.5871, 0.7805], ["Lu", 0.3782, 0.3541, 0.605], ["O", 0.4672, 0.9955, 0.698], ["O", 0.6921, 0.3012, 0.9485], ["O", 0.1241, 0.6391, 0.976], ["O", 0.2375, 0.138, 0.6972], ["O", 0.8177, 0.7448, 0.8898], ["O", 0.1966, 0.6379, 0.705], ["O", 0.8648, 0.3783, 0.4578], ["O", 0.6621, 0.2486, 0.4853], ["O", 0.581, 0.0258, 0.8148], ["O", 0.9359, 0.689, 0.6556], ["Lu", 0.6216, 0.8062, 0.6465], ["O", 0.6839, 0.3116, 0.5811], ["O", 0.3474, 0.9251, 0.8478], ["O", 0.0745, 0.1901, 0.9749], ["O", 0.997, 0.555, 0.4839], ["Ta", 0.9334, 0.8595, 0.6484], ["O", 0.7504, 0.5481, 0.9517], ["O", 0.7777, 0.4427, 0.6434], ["O", 0.536, 0.9529, 0.6135], ["O", 0.1625, 0.0312, 0.8638], ["Ta", 0.0381, 0.9037, 0.7482], ["Ta", 0.4882, 0.2543, 0.497], ["O", 0.1836, 0.2538, 0.8964], ["O", 0.6602, 0.5124, 0.7159], ["O", 0.3864, 0.0876, 0.774], ["Ta", 0.0802, 0.5187, 0.7233], ["O", 0.8512, 0.933, 0.6931], ["O", 0.496, 0.4292, 0.4838], ["O", 0.5095, 0.7528, 0.8623], ["O", 0.8911, 0.2855, 0.8925], ["O", 0.0873, 0.9124, 0.6896], ["O", 0.7406, 0.4584, 0.8796], ["O", 0.9842, 0.8164, 0.9541], ["O", 0.5383, 0.7359, 0.9405], ["O", 0.2576, 0.479, 0.9474], ["O", 0.6846, 0.0608, 0.7369], ["O", 0.2137, 0.4389, 0.5769], ["O", 0.6954, 0.6407, 0.6236], ["Ta", 0.1384, 0.0934, 0.6539], ["O", 0.2523, 0.0271, 0.9476], ["Ta", 0.8338, 0.108, 0.7074], ["O", 0.1338, 0.3656, 0.7374], ["O", 0.0004, 0.8683, 0.8509], ["Lu", 0.3584, 0.3524, 0.9011], ["Lu", 0.1031, 0.3806, 0.8124], ["O", 0.8049, 0.8581, 0.6104], ["Ta", 0.5347, 0.0012, 0.7547], ["O", 0.7536, 0.5398, 0.5443], ["Lu", 0.9804, 0.0661, 0.834], ["Ta", 0.824, 0.3962, 0.9325], ["Ta", 0.8012, 0.5903, 0.6768], ["Lu", 0.654, 0.6334, 0.8848], ["O", 0.9936, 0.7386, 0.5536], ["O", 0.1611, 0.2356, 0.6204], ["O", 0.6929, 0.3815, 0.7953], ["O", 0.4048, 0.8671, 0.9745], ["Ta", 0.6521, 0.3584, 0.7395], ["O", 0.4474, 0.2027, 0.6383], ["O", 0.9408, 0.0389, 0.7619], ["O", 0.929, 0.4732, 0.83], ["O", 0.7721, 0.9491, 0.9487], ["O", 0.4021, 0.1911, 0.8605], ["O", 0.9856, 0.4905, 0.9195], ["O", 0.814, 0.7404, 0.4954], ["Lu", 0.3063, 0.2618, 0.746], ["Ta", 0.6465, 0.0643, 0.8656], ["O", 0.7865, 0.2711, 0.7205], ["O", 0.455, 0.2536, 0.5526], ["Ta", 0.0706, 0.3881, 0.6054], ["O", 0.1935, 0.1954, 0.8022], ["O", 0.2696, 0.7896, 0.904], ["Ta", 0.6756, 0.4856, 0.5944], ["O", 0.9553, 0.7706, 0.7633], ["O", 0.7337, 0.6579, 0.8173], ["O", 0.018, 0.967, 0.6107], ["O", 0.1579, 0.9158, 0.7897], ["O", 0.7572, 0.1267, 0.652], ["Lu", 0.91, 0.9252, 0.5509], ["O", 0.799, 0.992, 0.8615], ["Ta", 0.3602, 0.5555, 0.8209], ["O", 0.6067, 0.1127, 0.9826], ["O", 0.2038, 0.4803, 0.8662], ["Ta", 0.8189, 0.3452, 0.839]]}, "structure_after_r2scan": {"lattice_angstrom": [[11.106, 0.0, 0.0], [0.0, 11.106, 0.0], [0.0, 0.0, 31.307]], "sites_fractional": [["Si", 0.0296, 0.0173, 0.4466], ["Ge", 0.2347, 0.221, 0.435], ["Si", 0.9673, 0.4726, 0.44], ["Ge", 0.2709, 0.7602, 0.4483], ["Si", 0.464, 0.9825, 0.4436], ["Ge", 0.7565, 0.2715, 0.44], ["Si", 0.5351, 0.5085, 0.444], ["Ge", 0.7359, 0.7254, 0.4453], ["Si", 0.1192, 0.3736, 0.4001], ["Ge", 0.3746, 0.1111, 0.3918], ["Si", 0.1236, 0.8692, 0.4031], ["Ge", 0.385, 0.6199, 0.404], ["Si", 0.6232, 0.3772, 0.3942], ["Ge", 0.8812, 0.1205, 0.4035], ["Si", 0.6181, 0.8774, 0.4049], ["Ge", 0.8768, 0.6228, 0.397], ["Si", 0.999, 0.2476, 0.3556], ["Ge", 0.2381, 0.9891, 0.3524], ["Si", 0.0044, 0.751, 0.3556], ["Ge", 0.2488, 0.502, 0.3571], ["Si", 0.5004, 0.2473, 0.3533], ["Ge", 0.7466, 0.9991, 0.3579], ["Si", 0.5036, 0.7481, 0.3572], ["Ge", 0.7471, 0.5014, 0.3518], ["Si", 0.1223, 0.125, 0.3104], ["Ge", 0.3778, 0.375, 0.3104], ["Si", 0.1223, 0.625, 0.3104], ["Ge", 0.3778, 0.875, 0.3104], ["Si", 0.6223, 0.125, 0.3104], ["Ge", 0.8778, 0.375, 0.3104], ["Si", 0.6223, 0.625, 0.3104], ["Ge", 0.8778, 0.875, 0.3104], ["Si", 0.0027, 0.0, 0.2661], ["Ge", 0.2472, 0.25, 0.2661], ["Si", 0.0027, 0.5, 0.2661], ["Ge", 0.2472, 0.75, 0.2661], ["Si", 0.5027, 0.0, 0.2661], ["Ge", 0.7472, 0.25, 0.2661], ["Si", 0.5027, 0.5, 0.2661], ["Ge", 0.7472, 0.75, 0.2661], ["Si", 0.1223, 0.375, 0.2217], ["Ge", 0.3778, 0.125, 0.2217], ["Si", 0.1223, 0.875, 0.2217], ["Ge", 0.3778, 0.625, 0.2217], ["Si", 0.6223, 0.375, 0.2217], ["Ge", 0.8778, 0.125, 0.2217], ["Si", 0.6223, 0.875, 0.2217], ["Ge", 0.8778, 0.625, 0.2217], ["Si", 0.0027, 0.25, 0.1774], ["Ge", 0.2472, 0.0, 0.1774], ["Si", 0.0027, 0.75, 0.1774], ["Ge", 0.2472, 0.5, 0.1774], ["Si", 0.5027, 0.25, 0.1774], ["Ge", 0.7472, 0.0, 0.1774], ["Si", 0.5027, 0.75, 0.1774], ["Ge", 0.7472, 0.5, 0.1774], ["Si", 0.1223, 0.125, 0.133], ["Ge", 0.3778, 0.375, 0.133], ["Si", 0.1223, 0.625, 0.133], ["Ge", 0.3778, 0.875, 0.133], ["Si", 0.6223, 0.125, 0.133], ["Ge", 0.8778, 0.375, 0.133], ["Si", 0.6223, 0.625, 0.133], ["Ge", 0.8778, 0.875, 0.133], ["Si", 0.0055, 0.9969, 0.087], ["Ge", 0.2541, 0.2421, 0.0885], ["Si", 0.001, 0.5062, 0.0896], ["Ge", 0.2467, 0.7487, 0.0888], ["Si", 0.4985, 0.0075, 0.0886], ["Ge", 0.7446, 0.2498, 0.0883], ["Si", 0.4976, 0.4998, 0.0867], ["Ge", 0.748, 0.7558, 0.0882], ["Si", 0.1262, 0.3777, 0.0501], ["Ge", 0.4042, 0.148, 0.0397], ["Si", 0.1377, 0.8787, 0.0415], ["Ge", 0.3808, 0.6367, 0.0414], ["Si", 0.6182, 0.3717, 0.0425], ["Ge", 0.8755, 0.1217, 0.0445], ["Si", 0.6151, 0.8788, 0.0455], ["Ge", 0.8919, 0.6415, 0.0434], ["Si", 0.9956, 0.2648, 0.0099], ["Ge", 0.3049, 0.9783, 0.0014], ["Si", 0.0344, 0.744, 0.997], ["Ge", 0.2331, 0.5167, 0.0036], ["Si", 0.573, 0.2536, 0.9805], ["Ge", 0.7248, 0.0123, 0.9999], ["Si", 0.5118, 0.7557, 0.9959], ["Ge", 0.7245, 0.5415, 0.0107], ["O", 0.9382, 0.2557, 0.5925], ["O", 0.3475, 0.4501, 0.6601], ["Lu", 0.6281, 0.6616, 0.7641], ["Ta", 0.1839, 0.8198, 0.8508], ["O", 0.3276, 0.262, 0.4781], ["O", 0.7133, 0.712, 0.7017], ["Ta", 0.7914, 0.1773, 0.5947], ["O", 0.9067, 0.5103, 0.7177], ["O", 0.6098, 0.6489, 0.012], ["O", 0.5335, 0.9809, 0.9002], ["O", 0.4997, 0.2741, 0.7367], ["O", 0.509, 0.4707, 0.5932], ["Lu", 0.919, 0.662, 0.8262], ["Ta", 0.1254, 0.114, 0.9237], ["O", 0.4442, 0.4922, 0.8668], ["O", 0.0854, 0.6767, 0.8748], ["O", 0.2513, 0.6585, 0.6089], ["O", 0.2327, 0.6959, 0.4977], ["Ta", 0.3173, 0.6119, 0.6602], ["O", 0.2983, 0.4, 0.7935], ["Ta", 0.8851, 0.882, 0.91], ["O", 0.4561, 0.7021, 0.6674], ["O", 0.08, 0.5457, 0.7785], ["O", 0.5375, 0.8288, 0.766], ["Ta", 0.4371, 0.8374, 0.9049], ["O", 0.9064, 0.3633, 0.9884], ["Ta", 0.3068, 0.0818, 0.8297], ["O", 0.6314, 0.61, 0.4605], ["O", 0.9842, 0.1193, 0.6796], ["O", 0.0689, 0.4404, 0.6552], ["O", 0.9921, 0.4937, 0.5676], ["O", 0.2626, 0.9816, 0.6234], ["Lu", 0.1705, 0.6107, 0.5513], ["Ta", 0.1271, 0.5537, 0.9129], ["O", 0.1299, 0.1182, 0.4591], ["O", 0.7942, 0.0591, 0.5554], ["O", 0.4994, 0.0787, 0.4801], ["O", 0.2597, 0.6933, 0.8202], ["O", 0.976, 0.9597, 0.4895], ["Ta", 0.8977, 0.6046, 0.5284], ["O", 0.4584, 0.2879, 0.952], ["O", 0.9773, 0.04, 0.907], ["Ta", 0.417, 0.0244, 0.6437], ["O", 0.9395, 0.2327, 0.8165], ["O", 0.6881, 0.2124, 0.8649], ["O", 0.3728, 0.8817, 0.4623], ["O", 0.4696, 0.5724, 0.7801], ["Lu", 0.3742, 0.3343, 0.604], ["O", 0.4541, 0.968, 0.6987], ["O", 0.6924, 0.2995, 0.953], ["O", 0.1243, 0.6353, 0.9764], ["O", 0.2355, 0.1172, 0.6945], ["O", 0.8175, 0.738, 0.8899], ["O", 0.1949, 0.6202, 0.7032], ["O", 0.8657, 0.3824, 0.4593], ["O", 0.6662, 0.2474, 0.4858], ["O", 0.593, 0.0421, 0.8092], ["O", 0.9289, 0.6701, 0.6549], ["Lu", 0.6177, 0.7918, 0.6469], ["O", 0.6842, 0.2978, 0.5806], ["O", 0.347, 0.9157, 0.8454], ["O", 0.0714, 0.191, 0.9737], ["O", 0.0014, 0.5531, 0.484], ["Ta", 0.9353, 0.8404, 0.6452], ["O", 0.7461, 0.5472, 0.9525], ["O", 0.7672, 0.4271, 0.6449], ["O", 0.5319, 0.9399, 0.6149], ["O", 0.1645, 0.0201, 0.8642], ["Ta", 0.0236, 0.8891, 0.7443], ["Ta", 0.4914, 0.2492, 0.497], ["O", 0.1821, 0.245, 0.8945], ["O", 0.6628, 0.4966, 0.7198], ["O", 0.3816, 0.0736, 0.7733], ["Ta", 0.0784, 0.5011, 0.7219], ["O", 0.8623, 0.9103, 0.6934], ["O", 0.4967, 0.4253, 0.4841], ["O", 0.5062, 0.7404, 0.865], ["O", 0.8917, 0.2847, 0.8963], ["O", 0.0882, 0.8901, 0.687], ["O", 0.7389, 0.4513, 0.881], ["O", 0.983, 0.8122, 0.9541], ["O", 0.5388, 0.7328, 0.9426], ["O", 0.2579, 0.4732, 0.9477], ["O", 0.6778, 0.0263, 0.7283], ["O", 0.2131, 0.42, 0.5745], ["O", 0.6896, 0.6254, 0.6245], ["Ta", 0.1343, 0.0738, 0.6509], ["O", 0.2486, 0.0254, 0.9486], ["Ta", 0.8292, 0.0883, 0.7052], ["O", 0.1297, 0.3476, 0.7363], ["O", 0.0015, 0.8572, 0.8529], ["Lu", 0.3558, 0.3433, 0.9009], ["Lu", 0.1005, 0.367, 0.8124], ["O", 0.7985, 0.845, 0.6114], ["Ta", 0.5295, 0.9852, 0.754], ["O", 0.7524, 0.5283, 0.545], ["Lu", 0.9906, 0.049, 0.8294], ["Ta", 0.8212, 0.3943, 0.9359], ["Ta", 0.7935, 0.5745, 0.6776], ["Lu", 0.6562, 0.6272, 0.8874], ["O", 0.9916, 0.7213, 0.5565], ["O", 0.1599, 0.2172, 0.6185], ["O", 0.691, 0.358, 0.7981], ["O", 0.4039, 0.8657, 0.9746], ["Ta", 0.6496, 0.3408, 0.7422], ["O", 0.4422, 0.186, 0.6403], ["O", 0.9292, 0.0267, 0.7602], ["O", 0.9277, 0.463, 0.8305], ["O", 0.7701, 0.9464, 0.9477], ["O", 0.4019, 0.1833, 0.8596], ["O", 0.9832, 0.4889, 0.9213], ["O", 0.8136, 0.7397, 0.5], ["Lu", 0.301, 0.2441, 0.7442], ["Ta", 0.6499, 0.0551, 0.8635], ["O", 0.7796, 0.2456, 0.7235], ["O", 0.4597, 0.2409, 0.553], ["Ta", 0.0696, 0.3705, 0.6032], ["O", 0.1878, 0.1806, 0.8012], ["O", 0.2668, 0.7889, 0.904], ["Ta", 0.6714, 0.4702, 0.5943], ["O", 0.9462, 0.7567, 0.7639], ["O", 0.7305, 0.6455, 0.8187], ["O", 0.0153, 0.9514, 0.6078], ["O", 0.1371, 0.9105, 0.7885], ["O", 0.7599, 0.1089, 0.6492], ["Lu", 0.9005, 0.9018, 0.545], ["O", 0.8003, 0.9798, 0.8589], ["Ta", 0.3541, 0.5414, 0.8197], ["O", 0.6058, 0.1092, 0.9829], ["O", 0.1996, 0.4697, 0.8657], ["Ta", 0.819, 0.3351, 0.8427]]}, "definitions": "The barrier for holes is the channel's valence edge less the insulator's, and that for electrons is the insulator's conduction edge less the channel's. By our own rule, the glass's valence edge passes over one filled level for every 20 anions, which in oxides usually puts it 0.2 to 0.7 eV under the highest, and with nitrogen can put it further. Its conduction edge passes over up to as many empty levels that are spread over fewer than ten atoms.", "run_times": ["r²SCAN and HSE06 on the channel's crystal in our DFT code (8 atoms): 40 s on 16 vCPUs (AMD EPYC).", "melt, quench and vibrations of the glass with PET-MAD, 5 runs (96 atoms): 981 to 3,598 s each on 4 vCPUs (AMD EPYC, Intel Xeon).", "r²SCAN relaxation of the glass in our DFT code, 5 runs (96 atoms): 207 to 606 s each on 16 vCPUs (AMD EPYC, Intel Xeon).", "levels of the glass in our DFT code, once with HSE06 and twice with dielectric-dependent PBE0, 5 runs (96 atoms): 291 to 704 s each on 16 vCPUs (AMD EPYC, Intel Xeon).", "melt and quench of the insulator on the channel with PET-MAD, 10 runs (219 atoms): 539 to 1,274 s each on 16 vCPUs (Intel Xeon).", "r²SCAN relaxation of the stack in our DFT code, 10 runs (219 atoms): 203 to 470 s each on 16 vCPUs (AMD EPYC, Intel Xeon).", "melt, quench and vibrations of the glass with PET-MAD, with no result as it passed its time limit: 14,404 s on 4 vCPUs (Intel Xeon)."]}